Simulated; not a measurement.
{"formula": "Ba2MgSi2O7", "space_group": "P-42_1m", "property": "point defect", "of": {"defect": "Si on Mg's site"}, "method": {"name": "HSE06 supercell at one k-point, with the atoms held where r²SCAN left them after a search in PBEsol, and corrected for its size", "program": "VASP 6.6.1, with our DFT code for the band gap and the permittivities, and pydefect 0.10.1 for the correction", "known_error": "This sort of defect wasn't checked systematically, but donors' levels deeper than 0.1 eV were 0.3 eV from measured ones on average, and anion vacancies' 0.5 eV."}, "notes": ["Charges from +2 to 0 were calculated, in a supercell of 48 atoms whose images lie 9.8 Å apart. There, at one mean-value k-point, away from Γ, VASP relaxed ten defect structures with PBEsol, and then, with r²SCAN, the best at each charge that the defect held. A relaxation stops, often at its first step in the second functional, once it is predicted to gain under 4 meV more in the first or 8 meV in the second, and that gain is counted. One that runs out of steps may have up to 50 meV left. The size correction (after Kumagai and Oba) uses a static permittivity of 7.4 to 8.0 by axis.", "Only the nearest neighbours are listed, so longer bonds may be left out.", "The remaining notes are on the crystal's structure and ground state.", "The gap in r²SCAN is typically 20 to 30% too narrow, by our tests."], "caution": "Some of these results are doubtful; see the notes after them.", "structure": {"cell": {"a": 8.214, "c": 5.424}, "sites": [["Ba", "4e", 0.1648, 0.6648, 0.4899], ["Mg", "2a", 0, 0, 0], ["Si", "4e", 0.3629, 0.8629, 0.0448], ["O", "2c", 0, 0.5, 0.8616], ["O", "4e", 0.3593, 0.8593, 0.7487], ["O", "8f", 0.0778, 0.1944, 0.8226]], "relaxed_in": "r²SCAN", "starting_structure": "a calculated one from the Materials Project"}, "values": {"host_band_gap_eV": 6.27, "stable_charges": [2, 0], "further_charges_may_be_stable": true, "transition_levels": [{"charges": "+2/0", "above_valence_band_eV": 4.75, "below_conduction_band_eV": 1.52}]}, "ground_state": {"method": "r²SCAN", "program": "our DFT code", "energy_above_hull_meV_per_atom": 0, "magnetic_order": "none"}, "notes_on_the_results": {"notes": ["VASP then ran HSE06 on three of the defect's structures and on the perfect cell, with the atoms held. Those are the states that were stable in r²SCAN or might become so, and the hybrid hasn't tested any other charge. The valence-band top is the perfect cell's highest level, moved by r²SCAN's step from its k-point to the true top, and the gap of 6.3 eV is HSE06's by our DFT code.", "As the Fermi level rises through the gap, the defect's charge goes from +2 to 0. (+2/0) lies 4.75 eV above the valence-band top and 1.52 eV below the conduction-band bottom. It takes more than one electron at once (negative U), and there the charge +1 lies 0.28 eV higher. No negative state was found to be stable in the gap.", "Counting from the valence-band top, the study from r²SCAN's energies, in the same gap, has (+2/0) at 4.71 eV.", "At a charge of +2, it has 4 O at 1.66 Å, where Mg had 4 O at 1.97 Å. At a charge of 0, it has 4 O at 1.84 Å, where Mg had 4 O at 1.97 Å, and lies 0.6 Å off the site.", "No run was made at a negative charge, since the search stops where PBEsol shows no level of the defect's own for more electrons, so such a state isn't ruled out.", "HSE06 often makes so wide a gap too narrow, by a few tenths of an eV or, in the widest, by over 2 eV, so levels may lie further from one edge or both than is given, and one just inside the true gap may be missed."]}, "run_times": {"this_property": ["Our DFT code, r²SCAN single point (24 atoms, 24 k-points): 11 s on 4 vCPUs (AMD EPYC).", "Our DFT code, HSE06 single point with band energies (24 atoms, 16 k-points, bands at 1 k-point): 58 s on 16 vCPUs (AMD EPYC).", "Our DFT code, r²SCAN single point with band energies (24 atoms, 54 k-points, bands at 4 k-points): 17 s on 4 vCPUs (AMD EPYC).", "Our DFT code, r²SCAN DFPT Γ-point phonons, permittivity and Born charges with their ground state (24 atoms, 24 k-points, further k-points of its own for the field's response): 50 s on 16 vCPUs (AMD EPYC).", "pydefect, finite-size charge corrections, 10 runs: 2 to 3 s each on 4 vCPUs (AMD EPYC), summing to 21 s.", "Its runs, timed or not, include those on the perfect crystal, and the semilocal search for the defect's structures."]}}